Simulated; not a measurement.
{"formula": "ScSe5", "space_group": "Cmcm", "property": "vacancy", "of": {"defect": "Sc vacancy", "charge": 0}, "method": {"name": "r²SCAN+rVV10 supercell, relaxed in a fixed cell", "program": "dft", "known_error": "In 25 pure metals the vacancy's energy was 0.3 eV from the measured one on average and up to 1.1 eV off; no alloy or metallic compound was checked, and of magnetic compounds only two oxides, whose O vacancies were 0.3 and 0.9 eV too high."}, "structure": {"cell": {"a": 3.52, "b": 14.296, "c": 12.259}, "sites": [["Sc", "4c", 0, 0.1765, 0.25], ["Se", "4c", 0, 0.82, 0.25], ["Se", "8f", 0, 0.2835, 0.0632], ["Se", "8f", 0, 0.449, 0.6554]], "relaxed_in": "r²SCAN+rVV10", "starting_structure": "a calculated one from the Alexandria database"}, "values": {"formation_energy_with_its_atom_put_in_its_element_eV": null, "element_as": null, "change_of_net_moment_muB": null}, "ground_state": {"method": "r²SCAN+rVV10", "program": "dft", "energy_above_hull_meV_per_atom": 128, "magnetic_order": "none"}, "notes_on_the_results": {"notes": ["Its energy isn't settled. The crystal itself has a lower form, into which the defect lets it relax. With the atom put back, the supercell of 60 atoms relaxes to 3 meV per atom under the crystal, or 0.21 eV in all. There Se has moved furthest, by 0.53 Å, and to within 0.1 Å the space group is Cm. In a metal, so small a gain may come from the sampling of k-points. In a supercell of 60 atoms that repeats every 11.3 Å, the calculation gave 5.41 eV for the vacancy, against hcp Sc (space group P6_3/mmc, ferromagnetic in r²SCAN+rVV10, unlike the real metal; the moments lower that metal by about 40 meV per Sc atom). The vacancy is set against the supercell relaxed without it, which lies 0.21 eV under the undistorted crystal. A lone vacancy's energy in this crystal may be very different, so nothing here counts as a value. A learned potential (PET-OMat) gave DFT its first guess."]}, "run_times": {"this_property": ["The learned potential PET-OMat, relaxations of a supercell with a vacancy (59 atoms, 1 defect position): 71 s on 16 vCPUs (AMD EPYC).", "r²SCAN+rVV10 relaxation in a fixed cell, 4 runs (16 k-points): from 73 s (59 atoms, 10 steps) to 3.5 min (60 atoms, 15 steps) on 16 vCPUs (AMD EPYC), summing to 9.3 min.", "r²SCAN+rVV10 single point, 10 runs: from 32 s (59 atoms, 16 k-points) to 2.8 min (60 atoms, 96 k-points) on 16 vCPUs (AMD EPYC), summing to 14 min.", "r²SCAN+rVV10 single point (12 atoms, 80 k-points): 13 s on 4 vCPUs (AMD EPYC).", "Together these used 6.5 vCPU-hours.", "Its runs, timed or not, include those on the perfect crystal, but not any shared ones behind its element's energy."]}}